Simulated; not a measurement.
{"material": "V₂H on 6H-SiC(000-1)", "family": "contacts to silicon carbide", "design": {"semiconductor": "6H-SiC", "face": "(000-1)", "contact": "V2H"}, "name": "V₂H on 6H-SiC(000-1)", "semiconductor": "6H-SiC", "semiconductor_face": "(000-1)", "contact": "V2H", "contact_structure": "relaxed from COD 2300580", "contact_space_group": "C2/m", "spin": "none, so any magnetic order is left out", "terminating_element": null, "segregated_element": null, "method": "Periodic cells of alternating semiconductor and contact, each with two interfaces and its own orientation of the contact, which takes the strain. The learned potential PET-MAD chose each cell's endings and arrangement. Our DFT code then relaxed all but the semiconductor's middle in r²SCAN (PAW, 480 eV). A barrier joins r²SCAN's Fermi level to the bulk's HSE06 band edges through the electrostatic potential in that middle, with spin–orbit coupling in the valence edge. It is the named face's, and the interface energy is the mean of that face's and the opposite one's. The interface energy is against the bulk semiconductor and the strained contact, whose strain energy is the learned potential's, at the chemical potentials given, which are in the middle of any range that is left free, and against the pure element for any added atoms. That with no reservoir has each cell at the potentials that favour it least, of those that the two crystals allow. A relaxation has settled once its forces are under 0.12 eV/Å and the next step promises under 0.03 eV, or once they are under 0.35 eV/Å and two steps have gained under 0.03 eV.", "check_against_measurements": {"summary": "This method failed its comparison with measurements on such contacts. Against 8 published barriers of cleanly laid or reacted contacts on bare 6H-SiC, it was 0.39 eV off (root mean square), and 0.18 eV too high on average. Seven more, on oxygen-covered 3C-SiC, were 0.71 eV too low. Over all 15, the difference between two contacts was 0.51 eV off, which is worse than the 0.41 eV of predicting none, and had the right sign in only 12 of 23 pairs that differ by 0.2 eV or more. Most compounds, and interface energies, are unchecked. The calculated gaps are 0.11 to 0.14 eV under the measured ones in Hara's thesis (Kyoto University). So these values are this method's, and aren't known to be a real contact's.", "properties": {}}, "notes": ["on this polar face the barrier is rough, as the potential's slope in the semiconductor's middle is followed in a straight line to the face", "every interface is clean and at 0 K; the search lets the outer 3 to 4 Å of each crystal mix, which for a reactive metal can take up most or all of the contact, as that may be only 11 Å thick", "the search is short and can miss the lowest arrangement, and the barriers have no image lowering or band bending", "the k-mesh is shifted to leave out the zone's centre, so states at a band's very edge aren't sampled; a negative barrier means that the Fermi level lies in the band, and its size is rough", "VASP supplied the band edges' small steps from the k-mesh to the true extrema, and the spin–orbit shift", "the search could add or remove outer atoms, so the element that meets the contact needn't be the one that usually ends this face"], "caution": "Some of these results are doubtful; see the notes after them.", "electron_barrier_eV": 0.84, "hole_barrier_eV": 2.07, "hse06_band_gap_eV": 2.91, "interface_energy_J_per_m2": 1.2, "interface_energy_with_no_reservoir_J_per_m2": 1.5, "values_are": "means over the cells", "cells_without_a_result": 0, "barrier_standard_error_eV": 0.16, "barrier_standard_error_is": "from the 0.27 eV by which such a contact's cells usually scatter", "chemical_potentials_against_the_elements_eV": {"Si": -0.36, "C": -0.36, "V": -0.13, "H": -0.27}, "cells": [{"contact_face": "(111)", "contact_strains_percent": [3.0, -3.6], "area_angstrom2": 41.0, "formula": "C41H21Si45V41", "electron_barrier_eV": 0.86, "hole_barrier_eV": 2.05, "interface_energy_J_per_m2": 0.96, "rough_electron_barrier_at_the_opposite_face_eV": 0.36, "k_mesh": [6, 4, 1], "largest_force_eV_per_angstrom": 0.113, "relaxation_settled": true, "thickest_mixed_layer_angstrom": 1.1, "contact_atoms": 62, "contact_atoms_over_3.6_angstrom_from_the_semiconductors": 37, "structure_from_the_learned_potential": {"lattice_angstrom": [[4.615, 2.664, 0.0], [-6.153, 5.329, 0.0], [-1.601, 1.795, 36.703]], "species": ["H", "H", "H", "V", "V", "V", "V", "V", "V", "C", "H", "H", "H", "V", "V", "V", "V", "V", "Si", "Si", "Si", "Si", "Si", "C", "C", "C", "C", "C", "Si", "Si", "Si", "Si", "Si", "C", "C", "C", "C", "C", "Si", "Si", "Si", "Si", "Si", "C", "C", "C", "C", "C", "Si", "Si", "Si", "Si", "Si", "C", "C", "C", "C", "C", "Si", "Si", "Si", "Si", "Si", "C", "C", "C", "C", "C", "Si", "Si", "Si", "Si", "Si", "C", "C", "C", "C", "C", "Si", "Si", "Si", "Si", "Si", "C", "C", "C", "C", "C", "Si", "Si", "Si", "Si", "Si", "C", "C", "C", "C", "C", "Si", "Si", "Si", "Si", "Si", "V", "V", "V", "V", "V", "V", "H", "H", "H", "H", "H", "V", "V", "V", "V", "V", "V", "H", "V", "V", "V", "H", "H", "H", "V", "V", "V", "V", "V", "V", "H", "H", "H", "V", "V", "V", "V", "V", "V", "H", "H", "H", "V", "V", "V"], "cartesian_positions_angstrom": [[-2.318, 5.077, -14.745], [1.803, 1.428, -14.781], [-0.187, 3.253, -14.834], [0.002, 1.382, -14.558], [-0.442, 5.306, -14.465], [-2.602, 7.02, -14.454], [-1.948, 3.083, -14.388], [1.536, 3.542, -14.34], [-4.13, 4.834, -14.234], [-5.973, 5.304, -13.204], [-0.132, 5.245, -12.671], [-1.606, 2.71, -12.65], [1.558, 2.778, -12.647], [3.186, 3.556, -12.263], [-3.199, 3.432, -12.236], [1.536, 0.966, -12.173], [-0.05, 3.529, -12.181], [-1.486, 6.325, -12.182], [-1.564, 4.439, -10.373], [1.528, 4.434, -10.355], [-3.058, 7.115, -10.353], [0.002, 1.778, -10.346], [-4.607, 4.446, -10.346], [3.074, 3.56, -9.764], [-0.013, 3.553, -9.762], [1.549, 0.9, -9.758], [-1.534, 6.213, -9.754], [-3.082, 3.546, -9.754], [-0.004, 3.555, -7.865], [-4.612, 6.222, -7.864], [-1.537, 6.217, -7.862], [3.077, 3.556, -7.863], [-3.078, 3.551, -7.86], [-6.152, 5.331, -7.261], [1.538, 2.669, -7.26], [-3.076, 5.329, -7.258], [-0.0, 5.329, -7.255], [-1.538, 2.665, -7.256], [-3.075, 5.33, -5.347], [-1.537, 2.665, -5.347], [0.002, 5.33, -5.346], [0.002, 0.001, -5.349], [1.539, 2.666, -5.348], [1.539, 0.889, -4.729], [-3.075, 3.553, -4.727], [-1.537, 6.218, -4.728], [3.078, 3.552, -4.728], [0.001, 3.553, -4.727], [1.538, 0.888, -2.831], [-3.077, 3.553, -2.831], [-1.538, 6.217, -2.831], [3.077, 3.553, -2.831], [0.0, 3.553, -2.831], [0.0, 1.776, -2.204], [-4.615, 4.441, -2.204], [-3.077, 7.105, -2.204], [1.538, 4.441, -2.204], [-1.538, 4.441, -2.204], [0.0, 1.776, -0.317], [-4.615, 4.441, -0.317], [-3.077, 7.105, -0.317], [1.538, 4.441, -0.317], [-1.538, 4.441, -0.317], [-3.077, 5.329, 0.307], [-1.538, 2.664, 0.307], [0.0, 5.329, 0.307], [0.0, 0.0, 0.307], [1.538, 2.664, 0.307], [-3.077, 5.329, 2.2], [-1.538, 2.664, 2.2], [0.0, 5.329, 2.2], [0.0, 0.0, 2.2], [1.538, 2.664, 2.2], [0.0, 1.776, 2.831], [-4.615, 4.441, 2.831], [-3.077, 7.105, 2.831], [1.538, 4.441, 2.831], [-1.538, 4.441, 2.831], [0.005, 1.776, 4.712], [-4.62, 4.442, 4.723], [-3.086, 7.102, 4.72], [1.542, 4.439, 4.704], [-1.538, 4.434, 4.706], [1.528, 0.89, 5.389], [-3.076, 3.546, 5.342], [-1.548, 6.205, 5.344], [3.082, 3.558, 5.34], [0.008, 3.553, 5.336], [0.023, 3.562, 7.207], [-1.562, 6.183, 7.215], [3.093, 3.567, 7.212], [-3.073, 3.537, 7.214], [1.518, 0.888, 7.295], [-0.003, 5.326, 7.843], [-1.5, 2.694, 7.85], [-1.58, 7.942, 7.864], [-3.11, 5.288, 7.866], [1.569, 2.716, 7.878], [-1.816, 7.607, 9.712], [-0.024, 5.325, 9.721], [-3.289, 5.125, 9.735], [1.803, 3.058, 9.739], [-1.327, 2.848, 9.736], [-1.64, 5.075, 11.486], [-3.021, 2.873, 11.478], [-4.922, 4.632, 11.498], [2.567, 1.535, 11.508], [-0.954, 1.074, 11.508], [0.301, 3.313, 11.525], [0.779, 1.393, 11.884], [-1.982, 1.989, 12.564], [-0.345, 7.077, 13.277], [-1.627, 5.056, 13.318], [2.41, 1.501, 13.345], [0.087, 5.334, 13.733], [-2.029, 7.098, 13.742], [0.663, 1.306, 13.73], [2.082, 3.508, 13.733], [-1.365, 3.132, 13.732], [-3.337, 4.886, 13.738], [0.333, 3.497, 14.073], [-1.84, 5.093, 15.898], [2.25, 1.535, 15.884], [0.212, 3.309, 15.889], [-2.116, 7.098, 15.849], [1.982, 3.5, 15.614], [-0.05, 5.325, 15.79], [-4.943, 4.665, 15.87], [-0.864, 1.104, 15.866], [-2.876, 2.887, 15.874], [-0.228, 5.312, 17.995], [-2.277, 7.076, 17.99], [1.818, 3.531, 18.009], [-5.114, 4.61, 17.719], [-1.017, 1.112, 18.104], [-3.064, 2.86, 17.905], [-3.353, 4.878, 17.982], [0.767, 1.319, 17.968], [-1.29, 3.105, 17.99], [-3.267, 2.856, 20.122], [-5.264, 4.658, 20.172], [-1.156, 1.059, 20.089], [-3.514, 4.987, 20.453], [0.628, 1.258, 19.798], [-1.474, 3.144, 20.221], [-1.731, 5.116, 20.066], [2.377, 1.546, 20.139], [0.324, 3.306, 20.097]]}, "structure_relaxed_in_r2scan": {"lattice_angstrom": [[4.615, 2.664, 0.0], [-6.153, 5.329, 0.0], [-1.489, 1.811, 36.602]], "species": ["H", "H", "H", "V", "V", "V", "V", "V", "V", "C", "H", "H", "H", "V", "V", "V", "V", "V", "Si", "Si", "Si", "Si", "Si", "C", "C", "C", "C", "C", "Si", "Si", "Si", "Si", "Si", "C", "C", "C", "C", "C", "Si", "Si", "Si", "Si", "Si", "C", "C", "C", "C", "C", "Si", "Si", "Si", "Si", "Si", "C", "C", "C", "C", "C", "Si", "Si", "Si", "Si", "Si", "C", "C", "C", "C", "C", "Si", "Si", "Si", "Si", "Si", "C", "C", "C", "C", "C", "Si", "Si", "Si", "Si", "Si", "C", "C", "C", "C", "C", "Si", "Si", "Si", "Si", "Si", "C", "C", "C", "C", "C", "Si", "Si", "Si", "Si", "Si", "V", "V", "V", "V", "V", "V", "H", "H", "H", "H", "H", "V", "V", "V", "V", "V", "V", "H", "V", "V", "V", "H", "H", "H", "V", "V", "V", "V", "V", "V", "H", "H", "H", "V", "V", "V", "V", "V", "V", "H", "H", "H", "V", "V", "V"], "cartesian_positions_angstrom": [[-2.373, 5.044, -14.696], [1.74, 1.474, -14.716], [-0.251, 3.332, -14.629], [-0.064, 1.408, -14.538], [-0.527, 5.262, -14.429], [-2.644, 7.013, -14.433], [-2.04, 3.115, -14.405], [1.515, 3.546, -14.371], [-4.213, 4.806, -14.293], [-5.987, 5.307, -13.235], [-0.112, 5.238, -12.663], [-1.614, 2.669, -12.697], [1.537, 2.747, -12.689], [3.143, 3.536, -12.266], [-3.194, 3.467, -12.261], [1.551, 0.943, -12.176], [-0.071, 3.506, -12.184], [-1.486, 6.311, -12.194], [-1.571, 4.436, -10.388], [1.519, 4.436, -10.373], [-3.056, 7.112, -10.367], [-0.007, 1.769, -10.364], [-4.596, 4.453, -10.365], [3.066, 3.557, -9.743], [-0.018, 3.548, -9.751], [1.544, 0.9, -9.744], [-1.53, 6.216, -9.742], [-3.084, 3.544, -9.729], [-0.004, 3.55, -7.868], [-4.613, 6.219, -7.864], [-1.536, 6.215, -7.864], [3.072, 3.555, -7.86], [-3.079, 3.547, -7.853], [-6.155, 5.33, -7.25], [1.536, 2.664, -7.246], [-3.076, 5.328, -7.247], [-0.003, 5.324, -7.243], [-1.538, 2.664, -7.242], [-3.075, 5.329, -5.349], [-1.537, 2.663, -5.347], [0.001, 5.324, -5.348], [0.002, 0.001, -5.35], [1.538, 2.666, -5.349], [1.54, 0.889, -4.723], [-3.077, 3.552, -4.722], [-1.537, 6.217, -4.723], [3.077, 3.551, -4.722], [-0.0, 3.55, -4.719], [1.538, 0.888, -2.831], [-3.077, 3.553, -2.831], [-1.538, 6.217, -2.831], [3.077, 3.553, -2.831], [0.0, 3.553, -2.831], [0.0, 1.776, -2.204], [-4.615, 4.441, -2.204], [-3.077, 7.105, -2.204], [1.538, 4.441, -2.204], [-1.538, 4.441, -2.204], [0.0, 1.776, -0.317], [-4.615, 4.441, -0.317], [-3.077, 7.105, -0.317], [1.538, 4.441, -0.317], [-1.538, 4.441, -0.317], [-3.077, 5.329, 0.307], [-1.538, 2.664, 0.307], [0.0, 5.329, 0.307], [0.0, 0.0, 0.307], [1.538, 2.664, 0.307], [-3.077, 5.329, 2.2], [-1.538, 2.664, 2.2], [0.0, 5.329, 2.2], [0.0, 0.0, 2.2], [1.538, 2.664, 2.2], [0.0, 1.776, 2.831], [-4.615, 4.441, 2.831], [-3.077, 7.105, 2.831], [1.538, 4.441, 2.831], [-1.538, 4.441, 2.831], [0.006, 1.776, 4.721], [-4.619, 4.442, 4.732], [-3.081, 7.102, 4.73], [1.543, 4.44, 4.711], [-1.537, 4.431, 4.713], [1.53, 0.892, 5.386], [-3.075, 3.545, 5.338], [-1.546, 6.199, 5.341], [3.083, 3.559, 5.339], [0.011, 3.553, 5.333], [0.022, 3.567, 7.216], [-1.558, 6.182, 7.222], [3.096, 3.567, 7.224], [-3.073, 3.54, 7.221], [1.517, 0.884, 7.309], [-0.001, 5.327, 7.837], [-1.501, 2.696, 7.841], [-1.582, 7.935, 7.869], [-3.107, 5.286, 7.86], [1.568, 2.716, 7.875], [-1.824, 7.593, 9.724], [-0.015, 5.335, 9.723], [-3.283, 5.137, 9.741], [1.79, 3.061, 9.74], [-1.342, 2.854, 9.729], [-1.636, 5.141, 11.484], [-3.015, 2.955, 11.464], [-4.925, 4.696, 11.499], [2.562, 1.559, 11.515], [-0.986, 1.117, 11.492], [0.285, 3.358, 11.505], [0.762, 1.398, 11.856], [-2.029, 2.023, 12.55], [-0.369, 7.103, 13.297], [-1.644, 5.086, 13.356], [2.367, 1.594, 13.426], [0.075, 5.36, 13.72], [-2.059, 7.129, 13.733], [0.619, 1.343, 13.717], [2.082, 3.542, 13.73], [-1.408, 3.168, 13.722], [-3.367, 4.914, 13.743], [0.323, 3.452, 13.96], [-1.842, 5.131, 15.868], [2.237, 1.551, 15.849], [0.19, 3.338, 15.844], [-2.13, 7.119, 15.742], [1.967, 3.576, 15.823], [-0.056, 5.344, 15.662], [-4.958, 4.685, 15.866], [-0.869, 1.129, 15.833], [-2.897, 2.921, 15.853], [-0.218, 5.331, 17.966], [-2.277, 7.103, 17.945], [1.825, 3.55, 17.942], [-5.109, 4.681, 17.874], [-1.011, 1.121, 17.996], [-3.048, 2.883, 17.869], [-3.331, 4.907, 17.968], [0.767, 1.35, 17.941], [-1.272, 3.125, 17.965], [-3.208, 2.886, 20.062], [-5.238, 4.68, 20.064], [-1.148, 1.081, 20.036], [-3.455, 4.9, 19.959], [0.64, 1.309, 19.903], [-1.429, 3.137, 20.062], [-1.668, 5.148, 20.032], [2.407, 1.562, 20.049], [0.352, 3.319, 20.054]]}}, {"contact_face": "(11-1)", "contact_strains_percent": [6.7, -1.2], "area_angstrom2": 41.0, "formula": "C46H19Si50V35", "electron_barrier_eV": 0.74, "hole_barrier_eV": 2.17, "interface_energy_J_per_m2": 1.25, "rough_electron_barrier_at_the_opposite_face_eV": 0.56, "k_mesh": [6, 4, 1], "largest_force_eV_per_angstrom": 0.117, "relaxation_settled": true, "thickest_mixed_layer_angstrom": 1.0, "contact_atoms": 54, "contact_atoms_over_3.6_angstrom_from_the_semiconductors": 30, "structure_from_the_learned_potential": {"lattice_angstrom": [[4.615, 2.664, 0.0], [-6.153, 5.329, 0.0], [2.068, -0.496, 37.25]], "species": ["H", "H", "H", "V", "V", "V", "V", "V", "V", "H", "H", "H", "C", "H", "V", "V", "V", "V", "V", "Si", "Si", "Si", "Si", "Si", "C", "C", "C", "C", "C", "Si", "Si", "Si", "Si", "Si", "C", "C", "C", "C", "C", "Si", "Si", "Si", "Si", "Si", "C", "C", "C", "C", "C", "Si", "Si", "Si", "Si", "Si", "C", "C", "C", "C", "C", "Si", "Si", "Si", "Si", "Si", "C", "C", "C", "C", "C", "Si", "Si", "Si", "Si", "Si", "C", "C", "C", "C", "C", "Si", "Si", "Si", "Si", "Si", "C", "C", "C", "C", "C", "Si", "Si", "Si", "Si", "Si", "C", "C", "C", "C", "C", "Si", "Si", "Si", "Si", "Si", "C", "C", "C", "C", "C", "Si", "Si", "Si", "Si", "Si", "V", "V", "V", "V", "V", "V", "H", "H", "H", "H", "H", "V", "V", "V", "V", "V", "V", "H", "H", "H", "V", "V", "V", "V", "V", "V", "H", "H", "H", "H", "V", "V", "V", "V", "V", "V"], "cartesian_positions_angstrom": [[-2.66, 4.937, -17.041], [-0.608, 3.135, -17.039], [-0.634, 4.767, -14.86], [3.051, 2.675, -14.476], [-3.108, 4.998, -14.44], [0.653, 1.424, -14.452], [-0.803, 6.538, -14.423], [1.118, 4.529, -14.39], [-1.222, 3.104, -14.371], [-3.873, 6.476, -13.739], [1.645, 3.138, -13.253], [-1.885, 4.515, -13.162], [4.613, 2.657, -13.168], [0.099, 5.318, -12.976], [-3.09, 3.551, -12.256], [3.193, 3.738, -12.242], [0.072, 3.529, -12.228], [-1.707, 6.263, -12.172], [-4.616, 6.073, -12.164], [1.54, 4.448, -10.375], [-1.546, 4.425, -10.361], [3.064, 1.79, -10.352], [0.017, 1.795, -10.349], [-4.616, 4.421, -10.348], [3.08, 3.568, -9.768], [-3.081, 3.546, -9.754], [-1.545, 6.208, -9.754], [0.006, 3.564, -9.752], [-4.616, 6.213, -9.753], [3.079, 3.559, -7.868], [0.002, 3.558, -7.862], [-1.542, 6.216, -7.862], [-4.615, 6.215, -7.861], [-3.078, 3.552, -7.86], [1.542, 2.666, -7.261], [-1.537, 2.668, -7.257], [-1.54, 7.994, -7.258], [-0.001, 5.332, -7.254], [-3.077, 5.327, -7.253], [-3.076, 5.329, -5.346], [-1.537, 2.665, -5.348], [0.0, 5.33, -5.346], [-0.0, 0.0, -5.348], [1.54, 2.666, -5.349], [1.538, 0.889, -4.727], [-3.076, 3.552, -4.726], [-1.538, 6.217, -4.726], [3.077, 3.553, -4.727], [0.001, 3.553, -4.726], [1.538, 0.888, -2.831], [-3.077, 3.553, -2.831], [-1.538, 6.217, -2.831], [3.077, 3.553, -2.831], [0.0, 3.553, -2.831], [0.0, 1.776, -2.204], [-4.615, 4.441, -2.204], [-3.077, 7.105, -2.204], [1.538, 4.441, -2.204], [-1.538, 4.441, -2.204], [0.0, 1.776, -0.317], [-4.615, 4.441, -0.317], [-3.077, 7.105, -0.317], [1.538, 4.441, -0.317], [-1.538, 4.441, -0.317], [-3.077, 5.329, 0.307], [-1.538, 2.664, 0.307], [0.0, 5.329, 0.307], [0.0, 0.0, 0.307], [1.538, 2.664, 0.307], [-3.077, 5.329, 2.2], [-1.538, 2.664, 2.2], [0.0, 5.329, 2.2], [0.0, 0.0, 2.2], [1.538, 2.664, 2.2], [0.0, 1.776, 2.831], [-4.615, 4.441, 2.831], [-3.077, 7.105, 2.831], [1.538, 4.441, 2.831], [-1.538, 4.441, 2.831], [-0.001, 1.775, 4.715], [-4.612, 4.438, 4.716], [-3.076, 7.106, 4.716], [1.536, 4.439, 4.721], [-1.539, 4.438, 4.715], [1.539, 0.886, 5.34], [-3.073, 3.55, 5.355], [-1.537, 6.214, 5.342], [3.076, 3.555, 5.352], [-0.006, 3.549, 5.352], [1.538, 0.886, 7.216], [-1.533, 6.212, 7.22], [3.076, 3.555, 7.236], [-0.011, 3.548, 7.238], [-3.069, 3.551, 7.241], [1.533, 2.664, 7.839], [-1.535, 7.982, 7.848], [0.011, 5.327, 7.86], [-3.077, 5.336, 7.862], [-1.546, 2.657, 7.921], [1.525, 2.662, 9.702], [-1.529, 7.96, 9.721], [0.025, 5.328, 9.738], [-3.077, 5.355, 9.744], [-1.547, 2.654, 9.845], [1.497, 0.914, 10.347], [-1.501, 6.182, 10.372], [0.017, 3.557, 10.378], [3.078, 3.467, 10.383], [-3.094, 3.616, 10.438], [1.289, 1.131, 12.208], [3.154, 2.992, 12.224], [-1.282, 5.946, 12.254], [0.041, 3.6, 12.268], [-3.244, 4.115, 12.308], [-0.669, 1.674, 13.919], [-3.084, 6.133, 13.974], [-5.371, 4.919, 13.981], [1.487, 2.836, 14.006], [-1.401, 4.247, 14.115], [0.91, 5.396, 14.144], [-1.967, 2.672, 14.617], [-4.516, 3.91, 15.162], [-1.984, 6.916, 15.133], [-0.748, 1.357, 15.678], [1.521, 2.717, 15.736], [0.911, 1.074, 16.276], [-3.398, 4.609, 16.309], [-1.494, 2.869, 16.348], [3.172, 2.474, 16.302], [0.904, 4.266, 16.368], [-1.056, 5.974, 16.328], [-2.238, 5.258, 17.402], [2.029, 1.812, 17.438], [-0.254, 3.421, 17.456], [-1.49, 1.314, 18.484], [-3.531, 3.095, 18.479], [-5.522, 4.814, 18.498], [0.936, 2.709, 18.533], [-1.172, 4.502, 18.533], [-3.131, 6.239, 18.545], [0.176, 1.118, 17.87], [-2.37, 3.716, 19.623], [-4.389, 5.597, 19.605], [-0.328, 1.958, 19.642], [3.128, 2.469, 20.687], [1.081, 4.298, 20.671], [-1.045, 6.072, 20.715], [0.727, 1.103, 20.773], [-1.311, 2.896, 20.751], [-3.356, 4.704, 20.711]]}, "structure_relaxed_in_r2scan": {"lattice_angstrom": [[4.615, 2.664, 0.0], [-6.153, 5.329, 0.0], [2.241, -0.589, 37.287]], "species": ["H", "H", "H", "V", "V", "V", "V", "V", "V", "H", "H", "H", "C", "H", "V", "V", "V", "V", "V", "Si", "Si", "Si", "Si", "Si", "C", "C", "C", "C", "C", "Si", "Si", "Si", "Si", "Si", "C", "C", "C", "C", "C", "Si", "Si", "Si", "Si", "Si", "C", "C", "C", "C", "C", "Si", "Si", "Si", "Si", "Si", "C", "C", "C", "C", "C", "Si", "Si", "Si", "Si", "Si", "C", "C", "C", "C", "C", "Si", "Si", "Si", "Si", "Si", "C", "C", "C", "C", "C", "Si", "Si", "Si", "Si", "Si", "C", "C", "C", "C", "C", "Si", "Si", "Si", "Si", "Si", "C", "C", "C", "C", "C", "Si", "Si", "Si", "Si", "Si", "C", "C", "C", "C", "C", "Si", "Si", "Si", "Si", "Si", "V", "V", "V", "V", "V", "V", "H", "H", "H", "H", "H", "V", "V", "V", "V", "V", "V", "H", "H", "H", "V", "V", "V", "V", "V", "V", "H", "H", "H", "H", "V", "V", "V", "V", "V", "V"], "cartesian_positions_angstrom": [[-2.663, 4.96, -17.049], [-0.605, 3.159, -17.064], [-0.557, 4.753, -14.898], [3.086, 2.691, -14.509], [-3.115, 5.05, -14.463], [0.681, 1.453, -14.471], [-0.76, 6.52, -14.416], [1.173, 4.512, -14.397], [-1.213, 3.139, -14.379], [-3.829, 6.51, -13.718], [1.621, 3.065, -13.308], [-1.913, 4.541, -13.211], [4.631, 2.665, -13.215], [0.124, 5.314, -13.041], [-3.089, 3.521, -12.254], [3.203, 3.752, -12.27], [0.075, 3.508, -12.225], [-1.719, 6.259, -12.177], [-4.607, 6.042, -12.17], [1.542, 4.442, -10.389], [-1.547, 4.418, -10.384], [3.064, 1.803, -10.38], [0.017, 1.793, -10.361], [-4.61, 4.408, -10.374], [3.082, 3.567, -9.746], [-3.077, 3.537, -9.74], [-1.546, 6.208, -9.752], [0.008, 3.56, -9.741], [-4.615, 6.21, -9.754], [3.079, 3.558, -7.867], [0.003, 3.556, -7.865], [-1.542, 6.214, -7.874], [-4.614, 6.212, -7.874], [-3.077, 3.548, -7.864], [1.541, 2.663, -7.25], [-1.536, 2.667, -7.243], [-1.538, 7.992, -7.251], [-0.002, 5.33, -7.244], [-3.078, 5.326, -7.247], [-3.077, 5.328, -5.352], [-1.538, 2.665, -5.35], [-0.001, 5.329, -5.35], [0.0, -0.001, -5.354], [1.539, 2.663, -5.352], [1.538, 0.887, -4.72], [-3.077, 3.552, -4.719], [-1.539, 6.217, -4.719], [3.077, 3.552, -4.72], [0.001, 3.552, -4.72], [1.538, 0.888, -2.831], [-3.077, 3.553, -2.831], [-1.538, 6.217, -2.831], [3.077, 3.553, -2.831], [0.0, 3.553, -2.831], [0.0, 1.776, -2.204], [-4.615, 4.441, -2.204], [-3.077, 7.105, -2.204], [1.538, 4.441, -2.204], [-1.538, 4.441, -2.204], [0.0, 1.776, -0.317], [-4.615, 4.441, -0.317], [-3.077, 7.105, -0.317], [1.538, 4.441, -0.317], [-1.538, 4.441, -0.317], [-3.077, 5.329, 0.307], [-1.538, 2.664, 0.307], [0.0, 5.329, 0.307], [0.0, 0.0, 0.307], [1.538, 2.664, 0.307], [-3.077, 5.329, 2.2], [-1.538, 2.664, 2.2], [0.0, 5.329, 2.2], [0.0, 0.0, 2.2], [1.538, 2.664, 2.2], [0.0, 1.776, 2.831], [-4.615, 4.441, 2.831], [-3.077, 7.105, 2.831], [1.538, 4.441, 2.831], [-1.538, 4.441, 2.831], [-0.025, 1.784, 4.719], [-4.639, 4.446, 4.717], [-3.1, 7.112, 4.722], [1.513, 4.448, 4.722], [-1.564, 4.449, 4.718], [1.51, 0.892, 5.339], [-3.104, 3.562, 5.348], [-1.563, 6.224, 5.349], [3.05, 3.564, 5.347], [-0.034, 3.563, 5.345], [1.486, 0.896, 7.223], [-1.581, 6.23, 7.241], [3.025, 3.569, 7.237], [-0.055, 3.569, 7.234], [-3.122, 3.57, 7.239], [1.477, 2.671, 7.821], [-1.594, 8.005, 7.863], [-0.035, 5.344, 7.873], [-3.128, 5.352, 7.859], [-1.598, 2.684, 7.882], [1.439, 2.667, 9.69], [-1.612, 8.002, 9.763], [-0.041, 5.358, 9.778], [-3.145, 5.373, 9.754], [-1.629, 2.703, 9.795], [1.442, 0.925, 10.365], [-1.578, 6.223, 10.378], [-0.062, 3.555, 10.367], [2.951, 3.546, 10.334], [-3.147, 3.642, 10.46], [1.296, 0.968, 12.257], [2.687, 3.436, 12.17], [-1.358, 6.04, 12.257], [-0.031, 3.441, 12.249], [-3.142, 4.184, 12.357], [-0.729, 1.388, 13.985], [-2.969, 6.091, 14.056], [-5.195, 4.755, 14.026], [1.401, 2.635, 14.01], [-1.098, 4.315, 14.143], [1.224, 5.377, 14.147], [-1.688, 2.729, 14.656], [-4.265, 3.819, 15.188], [-1.8, 6.805, 15.192], [-0.619, 1.222, 15.758], [1.673, 2.562, 15.722], [1.058, 0.964, 16.303], [-3.166, 4.547, 16.344], [-1.159, 2.82, 16.339], [3.328, 2.359, 16.323], [1.221, 4.196, 16.309], [-0.812, 5.882, 16.349], [-2.018, 5.254, 17.446], [2.176, 1.74, 17.465], [0.038, 3.511, 17.435], [-1.33, 1.251, 18.509], [-3.333, 3.038, 18.48], [-5.352, 4.739, 18.512], [1.073, 2.621, 18.545], [-0.97, 4.414, 18.541], [-2.974, 6.174, 18.576], [0.317, 1.06, 17.882], [-2.171, 3.621, 19.63], [-4.221, 5.488, 19.638], [-0.159, 1.868, 19.659], [3.307, 2.4, 20.72], [1.25, 4.233, 20.699], [-0.867, 6.014, 20.719], [0.922, 1.033, 20.801], [-1.111, 2.829, 20.79], [-3.157, 4.624, 20.74]]}}, {"contact_face": "(111)", "contact_strains_percent": [4.6, -0.3], "area_angstrom2": 57.4, "formula": "C59H27Si63V56", "electron_barrier_eV": 0.92, "hole_barrier_eV": 1.99, "interface_energy_J_per_m2": 1.38, "rough_electron_barrier_at_the_opposite_face_eV": 0.51, "k_mesh": [6, 4, 1], "largest_force_eV_per_angstrom": 0.096, "relaxation_settled": true, "thickest_mixed_layer_angstrom": 2.4, "contact_atoms": 83, "contact_atoms_over_3.6_angstrom_from_the_semiconductors": 45, "structure_from_the_learned_potential": {"lattice_angstrom": [[4.615, 2.664, 0.0], [-7.692, 7.993, 0.0], [4.658, -1.478, 36.535]], "species": ["H", "H", "H", "V", "H", "V", "V", "C", "V", "V", "V", "V", "V", "H", "H", "H", "V", "V", "V", "V", "C", "C", "V", "V", "V", "V", "Si", "Si", "Si", "Si", "Si", "Si", "Si", "C", "C", "C", "C", "C", "C", "C", "Si", "Si", "Si", "Si", "Si", "Si", "Si", "C", "C", "C", "C", "C", "C", "C", "Si", "Si", "Si", "Si", "Si", "Si", "Si", "C", "C", "C", "C", "C", "C", "C", "Si", "Si", "Si", "Si", "Si", "Si", "Si", "C", "C", "C", "C", "C", "C", "C", "Si", "Si", "Si", "Si", "Si", "Si", "Si", "C", "C", "C", "C", "C", "C", "C", "Si", "Si", "Si", "Si", "Si", "Si", "Si", "C", "C", "C", "C", "C", "C", "C", "Si", "Si", "Si", "Si", "Si", "Si", "Si", "C", "C", "C", "C", "C", "C", "C", "Si", "Si", "Si", "Si", "Si", "Si", "Si", "C", "C", "C", "C", "C", "C", "C", "Si", "Si", "Si", "Si", "Si", "Si", "Si", "V", "V", "V", "V", "V", "V", "V", "V", "H", "H", "H", "H", "V", "V", "V", "V", "V", "V", "V", "V", "H", "H", "H", "V", "V", "V", "V", "V", "V", "V", "V", "H", "H", "H", "H", "H", "V", "V", "V", "V", "V", "V", "V", "V", "H", "H", "H", "H", "V", "V", "V", "V", "V", "V", "V", "V", "H", "H", "H", "H"], "cartesian_positions_angstrom": [[-0.628, 7.829, -12.675], [1.392, 2.545, -12.563], [-5.375, 8.358, -12.407], [-3.504, 4.918, -12.231], [-1.706, 4.35, -12.175], [-2.161, 2.366, -12.224], [-3.662, 7.837, -12.084], [0.52, 5.626, -12.104], [3.137, 2.387, -12.042], [-6.105, 6.597, -12.033], [0.66, 1.041, -12.012], [0.125, 3.65, -11.99], [-1.326, 6.356, -11.938], [2.172, 3.683, -11.046], [-6.145, 7.12, -10.338], [-4.554, 9.773, -10.321], [-1.928, 4.224, -10.248], [0.422, 5.587, -10.08], [-3.588, 6.059, -10.106], [-1.116, 1.903, -10.066], [-0.053, 3.606, -9.808], [-1.559, 6.135, -9.804], [-1.649, 8.092, -9.775], [-4.736, 8.093, -9.749], [1.631, 2.577, -9.713], [-3.021, 10.536, -9.74], [-2.995, 3.605, -7.932], [-0.019, 3.577, -7.897], [-1.543, 6.198, -7.896], [1.496, 0.872, -7.842], [-4.636, 6.22, -7.848], [-3.112, 8.856, -7.846], [3.082, 3.536, -7.832], [0.03, 5.354, -7.314], [1.512, 2.672, -7.277], [-1.554, 7.971, -7.271], [-1.513, 2.663, -7.238], [-3.072, 5.351, -7.23], [-4.652, 7.993, -7.234], [-3.093, 10.627, -7.224], [-4.624, 7.994, -5.335], [-3.073, 5.336, -5.341], [-1.541, 7.987, -5.354], [-1.53, 2.667, -5.342], [0.017, 5.342, -5.374], [-0.001, -0.01, -5.331], [1.534, 2.668, -5.356], [1.532, 0.894, -4.728], [-4.622, 6.217, -4.728], [-3.078, 8.873, -4.726], [-3.069, 3.556, -4.731], [-1.527, 6.216, -4.735], [3.075, 3.548, -4.73], [0.007, 3.563, -4.738], [1.538, 0.888, -2.831], [-4.615, 6.217, -2.831], [-3.077, 8.882, -2.831], [-3.077, 3.553, -2.831], [-1.538, 6.217, -2.831], [3.077, 3.553, -2.831], [0.0, 3.553, -2.831], [0.0, 1.776, -2.204], [-6.153, 7.105, -2.204], [-4.615, 9.77, -2.204], [0.0, 7.105, -2.204], [-3.077, 7.105, -2.204], [1.538, 4.441, -2.204], [-1.538, 4.441, -2.204], [0.0, 1.776, -0.317], [-6.153, 7.105, -0.317], [-4.615, 9.77, -0.317], [0.0, 7.105, -0.317], [-3.077, 7.105, -0.317], [1.538, 4.441, -0.317], [-1.538, 4.441, -0.317], [-4.615, 7.993, 0.307], [-3.077, 5.329, 0.307], [-1.538, 7.993, 0.307], [-1.538, 2.664, 0.307], [0.0, 5.329, 0.307], [0.0, 0.0, 0.307], [1.538, 2.664, 0.307], [-4.615, 7.993, 2.2], [-3.077, 5.329, 2.2], [-1.538, 7.993, 2.2], [-1.538, 2.664, 2.2], [0.0, 5.329, 2.2], [0.0, 0.0, 2.2], [1.538, 2.664, 2.2], [0.0, 1.776, 2.831], [-6.153, 7.105, 2.831], [-4.615, 9.77, 2.831], [0.0, 7.105, 2.831], [-3.077, 7.105, 2.831], [1.538, 4.441, 2.831], [-1.538, 4.441, 2.831], [0.003, 1.772, 4.715], [-6.154, 7.102, 4.718], [-4.612, 9.768, 4.718], [-0.005, 7.105, 4.716], [-3.08, 7.104, 4.721], [1.54, 4.439, 4.714], [-1.538, 4.44, 4.716], [1.543, 0.885, 5.346], [-4.62, 6.214, 5.354], [-3.075, 8.879, 5.359], [-3.08, 3.553, 5.336], [-1.542, 6.217, 5.353], [3.079, 3.551, 5.346], [0.003, 3.548, 5.343], [-3.087, 3.553, 7.21], [0.002, 3.542, 7.223], [-6.141, 8.878, 7.227], [3.077, 3.554, 7.228], [-4.622, 6.209, 7.24], [-1.546, 6.214, 7.239], [-3.069, 8.88, 7.248], [-0.001, 5.318, 7.842], [-1.557, 2.674, 7.841], [0.011, 0.012, 7.864], [-4.607, 7.984, 7.871], [1.548, 2.653, 7.868], [-3.088, 5.322, 7.865], [-1.54, 7.985, 7.908], [-0.003, 5.297, 9.712], [-1.574, 2.684, 9.717], [0.028, 0.037, 9.746], [-3.105, 5.312, 9.748], [-4.593, 7.986, 9.754], [1.567, 2.644, 9.76], [-1.537, 7.983, 9.818], [-0.001, 3.513, 10.318], [3.082, 3.595, 10.343], [-1.545, 6.149, 10.373], [-3.079, 8.925, 10.382], [-3.138, 3.553, 10.404], [-6.094, 8.865, 10.428], [-4.609, 6.213, 10.435], [-0.142, 3.242, 12.17], [3.252, 3.895, 12.199], [-1.426, 5.78, 12.21], [-3.225, 9.281, 12.223], [-3.428, 3.665, 12.311], [-5.796, 8.733, 12.33], [-4.605, 6.207, 12.34], [-6.252, 6.814, 14.056], [-2.973, 5.6, 14.08], [-0.529, 6.964, 14.093], [0.249, 4.431, 14.128], [-4.042, 8.08, 14.116], [-2.157, 2.874, 14.144], [0.662, 1.617, 14.141], [2.943, 2.67, 14.145], [-2.262, 7.608, 14.37], [-7.589, 7.963, 14.522], [-1.237, 5.338, 14.569], [-0.455, 2.892, 14.694], [1.574, 3.541, 16.208], [-2.382, 7.6, 16.203], [1.018, 6.209, 16.233], [-4.467, 6.154, 16.219], [-5.344, 8.758, 16.222], [-3.251, 10.163, 16.225], [-1.454, 4.929, 16.259], [-0.868, 2.209, 16.271], [-6.183, 6.812, 16.136], [0.87, 1.792, 16.15], [-0.655, 6.996, 16.212], [-6.272, 6.937, 18.231], [0.626, 1.527, 18.243], [0.021, 4.139, 18.252], [-0.798, 6.973, 18.241], [3.11, 2.779, 18.236], [-2.207, 2.818, 18.27], [-3.004, 5.579, 18.259], [-3.742, 8.178, 18.262], [-5.404, 8.851, 18.229], [1.723, 3.848, 18.482], [0.947, 6.537, 18.278], [-4.707, 6.044, 18.18], [-1.297, 5.286, 18.088], [-4.699, 6.266, 20.275], [-5.512, 8.892, 20.264], [1.396, 3.515, 20.305], [0.706, 6.255, 20.292], [-2.995, 10.163, 20.299], [-0.709, 2.142, 20.311], [-1.415, 4.867, 20.271], [-2.19, 7.53, 20.291], [-3.789, 8.363, 20.304], [3.127, 3.042, 20.399], [-2.163, 3.184, 20.303], [-2.957, 5.8, 20.379], [-3.131, 5.634, 22.336], [-3.927, 8.283, 22.292], [2.901, 2.913, 22.309], [-2.474, 2.947, 22.346], [-5.996, 6.847, 22.292], [0.82, 1.459, 22.395], [-0.006, 4.264, 22.262], [-0.619, 6.923, 22.305], [-2.35, 7.407, 22.238], [-3.077, 10.209, 22.267], [-0.943, 1.95, 22.147], [-1.392, 5.307, 22.668]]}, "structure_relaxed_in_r2scan": {"lattice_angstrom": [[4.615, 2.664, 0.0], [-7.692, 7.993, 0.0], [4.643, -1.518, 36.496]], "species": ["H", "H", "H", "V", "H", "V", "V", "C", "V", "V", "V", "V", "V", "H", "H", "H", "V", "V", "V", "V", "C", "C", "V", "V", "V", "V", "Si", "Si", "Si", "Si", "Si", "Si", "Si", "C", "C", "C", "C", "C", "C", "C", "Si", "Si", "Si", "Si", "Si", "Si", "Si", "C", "C", "C", "C", "C", "C", "C", "Si", "Si", "Si", "Si", "Si", "Si", "Si", "C", "C", "C", "C", "C", "C", "C", "Si", "Si", "Si", "Si", "Si", "Si", "Si", "C", "C", "C", "C", "C", "C", "C", "Si", "Si", "Si", "Si", "Si", "Si", "Si", "C", "C", "C", "C", "C", "C", "C", "Si", "Si", "Si", "Si", "Si", "Si", "Si", "C", "C", "C", "C", "C", "C", "C", "Si", "Si", "Si", "Si", "Si", "Si", "Si", "C", "C", "C", "C", "C", "C", "C", "Si", "Si", "Si", "Si", "Si", "Si", "Si", "C", "C", "C", "C", "C", "C", "C", "Si", "Si", "Si", "Si", "Si", "Si", "Si", "V", "V", "V", "V", "V", "V", "V", "V", "H", "H", "H", "H", "V", "V", "V", "V", "V", "V", "V", "V", "H", "H", "H", "V", "V", "V", "V", "V", "V", "V", "V", "H", "H", "H", "H", "H", "V", "V", "V", "V", "V", "V", "V", "V", "H", "H", "H", "H", "V", "V", "V", "V", "V", "V", "V", "V", "H", "H", "H", "H"], "cartesian_positions_angstrom": [[-0.571, 7.869, -12.654], [1.427, 2.546, -12.581], [-5.374, 8.312, -12.354], [-3.425, 4.929, -12.257], [-1.666, 4.316, -12.208], [-2.15, 2.393, -12.213], [-3.653, 7.823, -12.055], [0.524, 5.646, -12.124], [3.148, 2.401, -12.054], [-6.113, 6.571, -12.02], [0.7, 1.053, -11.994], [0.161, 3.631, -11.976], [-1.316, 6.41, -11.915], [2.219, 3.68, -11.06], [-6.111, 7.091, -10.336], [-4.552, 9.767, -10.371], [-1.935, 4.228, -10.28], [0.447, 5.604, -10.14], [-3.626, 6.034, -10.145], [-1.111, 1.888, -10.076], [-0.062, 3.615, -9.824], [-1.576, 6.124, -9.802], [-1.685, 8.071, -9.738], [-4.747, 8.104, -9.759], [1.611, 2.559, -9.719], [-3.0, 10.501, -9.761], [-3.015, 3.592, -7.938], [-0.019, 3.577, -7.914], [-1.548, 6.186, -7.903], [1.495, 0.865, -7.848], [-4.625, 6.23, -7.871], [-3.119, 8.86, -7.838], [3.097, 3.532, -7.851], [0.018, 5.344, -7.294], [1.516, 2.671, -7.278], [-1.551, 7.968, -7.271], [-1.515, 2.666, -7.234], [-3.072, 5.341, -7.217], [-4.654, 7.995, -7.206], [-3.09, 10.625, -7.193], [-4.628, 7.992, -5.329], [-3.073, 5.331, -5.344], [-1.541, 7.985, -5.362], [-1.533, 2.666, -5.349], [0.012, 5.336, -5.373], [-0.002, -0.012, -5.323], [1.531, 2.668, -5.364], [1.531, 0.895, -4.718], [-4.62, 6.213, -4.722], [-3.079, 8.869, -4.717], [-3.074, 3.553, -4.721], [-1.53, 6.218, -4.726], [3.074, 3.549, -4.725], [0.004, 3.557, -4.729], [1.538, 0.888, -2.831], [-4.615, 6.217, -2.831], [-3.077, 8.882, -2.831], [-3.077, 3.553, -2.831], [-1.538, 6.217, -2.831], [3.077, 3.553, -2.831], [0.0, 3.553, -2.831], [0.0, 1.776, -2.204], [-6.153, 7.105, -2.204], [-4.615, 9.77, -2.204], [0.0, 7.105, -2.204], [-3.077, 7.105, -2.204], [1.538, 4.441, -2.204], [-1.538, 4.441, -2.204], [0.0, 1.776, -0.317], [-6.153, 7.105, -0.317], [-4.615, 9.77, -0.317], [0.0, 7.105, -0.317], [-3.077, 7.105, -0.317], [1.538, 4.441, -0.317], [-1.538, 4.441, -0.317], [-4.615, 7.993, 0.307], [-3.077, 5.329, 0.307], [-1.538, 7.993, 0.307], [-1.538, 2.664, 0.307], [0.0, 5.329, 0.307], [0.0, 0.0, 0.307], [1.538, 2.664, 0.307], [-4.615, 7.993, 2.2], [-3.077, 5.329, 2.2], [-1.538, 7.993, 2.2], [-1.538, 2.664, 2.2], [0.0, 5.329, 2.2], [0.0, 0.0, 2.2], [1.538, 2.664, 2.2], [0.0, 1.776, 2.831], [-6.153, 7.105, 2.831], [-4.615, 9.77, 2.831], [0.0, 7.105, 2.831], [-3.077, 7.105, 2.831], [1.538, 4.441, 2.831], [-1.538, 4.441, 2.831], [0.006, 1.778, 4.719], [-6.151, 7.106, 4.722], [-4.611, 9.772, 4.722], [-0.001, 7.112, 4.719], [-3.074, 7.11, 4.726], [1.544, 4.444, 4.718], [-1.534, 4.446, 4.721], [1.544, 0.889, 5.346], [-4.616, 6.222, 5.352], [-3.072, 8.887, 5.358], [-3.077, 3.56, 5.334], [-1.536, 6.224, 5.352], [3.083, 3.556, 5.344], [0.007, 3.554, 5.34], [-3.083, 3.562, 7.216], [0.006, 3.552, 7.228], [-6.14, 8.889, 7.233], [3.081, 3.565, 7.233], [-4.615, 6.219, 7.244], [-1.54, 6.224, 7.246], [-3.064, 8.886, 7.253], [0.005, 5.325, 7.841], [-1.552, 2.685, 7.837], [0.012, 0.021, 7.86], [-4.604, 7.995, 7.859], [1.554, 2.665, 7.862], [-3.081, 5.332, 7.859], [-1.532, 7.995, 7.904], [0.001, 5.307, 9.724], [-1.57, 2.689, 9.723], [0.028, 0.047, 9.752], [-3.103, 5.324, 9.753], [-4.59, 7.996, 9.751], [1.568, 2.652, 9.764], [-1.53, 7.997, 9.83], [0.002, 3.515, 10.324], [3.079, 3.606, 10.353], [-1.537, 6.158, 10.374], [-3.08, 8.938, 10.383], [-3.131, 3.567, 10.393], [-6.089, 8.874, 10.41], [-4.602, 6.232, 10.424], [-0.126, 3.218, 12.176], [3.177, 3.91, 12.223], [-1.408, 5.779, 12.212], [-3.235, 9.276, 12.229], [-3.408, 3.708, 12.3], [-5.808, 8.736, 12.313], [-4.598, 6.237, 12.34], [-6.28, 6.799, 14.036], [-2.946, 5.633, 14.052], [-0.522, 7.018, 14.051], [0.266, 4.502, 14.047], [-4.082, 8.075, 14.084], [-2.118, 2.881, 14.087], [0.59, 1.582, 14.053], [2.886, 2.626, 14.126], [-2.281, 7.604, 14.335], [-7.622, 7.939, 14.532], [-1.193, 5.418, 14.578], [-0.359, 2.968, 14.751], [1.57, 3.516, 16.199], [-2.394, 7.573, 16.203], [1.008, 6.192, 16.209], [-4.482, 6.155, 16.227], [-5.356, 8.756, 16.225], [-3.253, 10.163, 16.236], [-1.501, 4.878, 16.222], [-0.882, 2.193, 16.254], [-6.17, 6.86, 16.232], [0.852, 1.762, 16.383], [-0.64, 7.044, 16.299], [-6.276, 6.902, 18.231], [0.633, 1.535, 18.245], [0.006, 4.199, 18.235], [-0.83, 6.961, 18.228], [3.131, 2.795, 18.24], [-2.189, 2.835, 18.247], [-3.024, 5.516, 18.262], [-3.755, 8.141, 18.245], [-5.388, 8.88, 18.231], [1.698, 3.809, 18.393], [0.734, 6.078, 18.211], [-4.687, 6.099, 18.212], [-1.338, 5.273, 17.986], [-4.717, 6.247, 20.258], [-5.488, 8.894, 20.246], [1.41, 3.541, 20.281], [0.672, 6.254, 20.281], [-2.98, 10.155, 20.259], [-0.701, 2.147, 20.272], [-1.433, 4.838, 20.276], [-2.205, 7.5, 20.267], [-3.778, 8.362, 20.28], [3.088, 2.928, 20.316], [-2.232, 3.064, 20.284], [-3.011, 5.693, 20.324], [-3.151, 5.598, 22.304], [-3.888, 8.267, 22.259], [2.913, 2.902, 22.283], [-2.487, 2.923, 22.305], [-5.992, 6.854, 22.238], [0.788, 1.454, 22.331], [0.007, 4.221, 22.222], [-0.641, 6.888, 22.285], [-2.368, 7.323, 22.168], [-3.08, 10.175, 22.218], [-0.947, 1.956, 22.127], [-1.427, 5.215, 22.575]]}}], "notes_on_the_results": {"notes": ["in 1 of its 3 cells the two crystals have mixed, so the interface isn't abrupt: the barrier there is that of the mixed layer found, and not of the contact's own crystal and face, and the interface energy includes the heat of that reaction, as far as this thin cell and short search let it go", "the search could add or remove atoms at the chemical potentials given, as if from a reservoir, and the interface energy includes what that gained; had the two crystals been their only source, with pure elements left over, the same cells would give 1.50 J/m², or less if those elements reacted in turn"]}, "run_times": ["structure search with the learned potential PET-MAD, 8 runs (148 to 241 atoms): 476 to 968 s each on 16 vCPUs (AMD EPYC, Intel Xeon).", "r²SCAN relaxation in our DFT code, 3 runs (148 to 205 atoms): 179 to 419 s each on 16 vCPUs (Intel Xeon).", "r²SCAN single point in our DFT code (148 atoms): 1,523 s on 16 vCPUs (Intel Xeon).", "r²SCAN single point in our DFT code, 2 runs (150 to 205 atoms): 242 to 328 s each on 16 vCPUs (Intel Xeon)."]}